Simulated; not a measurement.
{"formula": "BeAs2", "space_group": "C2/c", "property": "point defect", "of": {"defect": "interstitial H"}, "method": {"name": "HSE06 supercell at one k-point, with the atoms held where r²SCAN left them after a search in PBEsol, and corrected for its size", "program": "VASP 6.6.1, with our DFT code for the band gap and the permittivities, and pydefect 0.10.1 for the correction", "known_error": "Hydrogen's levels were 0.09 eV from measured ones on average in eight semiconductors."}, "notes": ["Charges from +1 to −1 were calculated, in a supercell of 48 atoms whose images lie 9.9 Å apart. There, at one mean-value k-point, away from Γ, VASP relaxed twelve defect structures with PBEsol, and then, with r²SCAN, the best at each charge that the defect held. A relaxation stops, often at its first step in the second functional, once it is predicted to gain under 4 meV more in the first or 8 meV in the second, and that gain is counted. One that runs out of steps may have up to 50 meV left. The size correction (after Kumagai and Oba) uses a static permittivity of 11.5 to 12.0 by axis.", "Only its likeliest places were calculated, so a lower one may have been missed. Only the nearest neighbours are listed, so longer bonds may be left out."], "structure": {"cell": {"a": 10.694, "b": 10.692, "c": 8.369, "beta": 108.61}, "sites": [["Be", "8f", 0.0826, 0.1862, 0.0755], ["Be", "8f", 0.17, 0.4389, 0.4242], ["As", "4e", 0, 0.0746, 0.25], ["As", "4e", 0, 0.5503, 0.25], ["As", "8f", 0.0798, 0.3125, 0.5705], ["As", "8f", 0.1691, 0.0627, 0.9273], ["As", "8f", 0.2381, 0.3122, 0.2504]], "relaxed_in": "r²SCAN", "starting_structure": "a guess, made by putting other elements into another crystal's structure, and relaxing or resizing it with learned potentials"}, "values": {"host_band_gap_eV": 1.01, "stable_charges": [1, -1], "further_charges_may_be_stable": true, "transition_levels": [{"charges": "+1/-1", "above_valence_band_eV": 0.74, "below_conduction_band_eV": 0.27}]}, "ground_state": {"method": "r²SCAN", "program": "our DFT code", "energy_above_hull_meV_per_atom": 0, "magnetic_order": "none"}, "notes_on_the_results": {"notes": ["VASP then ran HSE06 on three of the defect's structures and on the perfect cell, with the atoms held. Those are the states that were stable in r²SCAN or might become so, and the hybrid hasn't tested any other charge. The valence-band top is the perfect cell's highest level, moved by r²SCAN's step from its k-point to the true top, and the gap of 1.0 eV is HSE06's by our DFT code.", "As the Fermi level rises through the gap, the defect's charge goes from +1 to −1. (+1/−1) lies 0.74 eV above the valence-band top and 0.27 eV below the conduction-band bottom. It takes more than one electron at once, but there the charge 0 lies 0.06 eV higher, so near that a negative U isn't shown.", "Counting from the valence-band top, the study from r²SCAN's energies, in the same gap, has (+1/−1) at 0.66 eV.", "At a charge of +1, it has 1 Be at 1.51 Å and 1 As at 1.59 Å. At a charge of −1, it has 1 Be at 1.65 Å and 2 As at 1.88 to 1.93 Å.", "The remaining notes are on the crystal's structure and ground state.", "At its size, the gap in r²SCAN is typically 20 to 40% too narrow, by our tests, and can be under half the real one."]}, "run_times": {"this_property": ["Our DFT code, r²SCAN single point (24 atoms, 18 k-points): 17 s on 4 vCPUs (AMD EPYC).", "Our DFT code, HSE06 single point with band energies, 2 runs (24 atoms, 45 k-points): 4.1 min (bands at 2 k-points) and 4.5 min (bands at 1 k-point) on 32 vCPUs (AMD EPYC).", "Our DFT code, r²SCAN single point with band energies (24 atoms, 45 k-points, bands at 4 k-points): 12 s on 16 vCPUs (AMD EPYC).", "Our DFT code, r²SCAN DFPT Γ-point phonons, permittivity and Born charges with their ground state (24 atoms, 100 k-points, further k-points of its own for the field's response): 5.8 min on 16 vCPUs (AMD EPYC).", "pydefect, finite-size charge corrections, 14 runs: 2 s each on 4 vCPUs, summing to 28 s.", "Its runs, timed or not, include those on the perfect crystal, and the semilocal search for the defect's structures."]}}